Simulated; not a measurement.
{"formula": "SrCo2GeAs", "space_group": "I4mm", "property": "orbital make-up of the electronic states", "method": {"name": "r²SCAN, with Löwdin's projections of the states", "program": "our DFT code", "known_error": "In our tests on 61 crystals, our DFT code and VASP agreed within 0.05 eV on a centre and 1 point on a share nine times in ten, but another choice of orbitals often changes a share by 10 to 60% of itself, and typically moves a centre by 0.1 eV, or by 0.3 for an early metal's d and 0.7 for a metal's p."}, "notes": ["Our DFT code projects the states on free atoms' orbitals, made orthogonal by Löwdin's method, and our own script averages over energy, so counts and shares are approximate.", "A shell's centre is the mean energy of the middle 80% of its filled states, over all its element's atoms, and its marks are the means around their 10% and 90% points. Its count includes its share of the bonds, so a formally empty shell has one too.", "Energies are from the Fermi level, and states are counted down to −12 eV, or −17 for Ge 4s, Ge 4p, As 4s and As 4p. A shell may have gaps between its marks, so its centre is a mean and needn't be a level. Weight in a distant band can pull a mark far out, and the centre too.", "Densities of states are of both spins, and are converged to about 5%, except beside narrow peaks and in dips. Those at the Fermi level are averaged over about 0.1 eV, so beside a steep edge they take in its tail.", "The rest of the states lies in shells that aren't named, such as most elements' outer s, or in no orbital, as between the atoms. Most metals' empty p shells aren't projected on, so their neighbours' counts and shares take in part of that weight.", "The empty d shell of Sr is projected on for the shares, and not for the counts.", "The d shell of Sr is wide enough to take in part of the neighbours' states, so its weight at the Fermi level can be too high.", "The remaining notes are on the crystal's structure and ground state.", "r²SCAN puts the magnetic metals Cr, Fe and Co too low in energy beside many of their compounds, so one that has been made can seem unstable, most of all where that element is among its competing phases.", "r²SCAN can give a metal moments that are too large, or that the real one lacks, and can choose the wrong order."], "caution": "The crystal's structure or ground state is in some doubt; see the notes after the results.", "values": {"filled_shells": {"Co 3d": {"electrons_per_atom": 8.0, "centre_eV": -2.01, "lower_mark_eV": -3.9, "upper_mark_eV": -0.7}, "Ge 4s": {"electrons_per_atom": 1.6, "centre_eV": -9.11, "lower_mark_eV": -9.7, "upper_mark_eV": -4.7}, "Ge 4p": {"electrons_per_atom": 3.3, "centre_eV": -3.22, "lower_mark_eV": -5.3, "upper_mark_eV": -1.2}, "As 4s": {"electrons_per_atom": 1.7, "centre_eV": -11.9, "lower_mark_eV": -12.5, "upper_mark_eV": -7.6}, "As 4p": {"electrons_per_atom": 4.0, "centre_eV": -4.1, "lower_mark_eV": -5.5, "upper_mark_eV": -1.7}}, "states_at_the_fermi_level_per_eV_per_atom": 0.44, "mean_states_per_eV_per_atom_in_ranges_from_the_fermi_level": {"−1.5 to 0 eV": 0.98, "−0.3 to 0 eV": 0.49, "0 to 0.3 eV": 0.5, "0 to 1.5 eV": 0.61}, "shares_at_the_fermi_level_percent": {"Co 3d": 59, "As 4p": 11, "Sr 4d": 10, "Ge 4p": 10, "Ge 4s": 1, "As 4s": 1, "the rest": 7}, "states_at_the_fermi_level_per_eV_per_atom_of_its_element": {"Sr 4d": 0.23, "Co 3d": 0.65, "Ge 4s": 0.032, "Ge 4p": 0.22, "As 4s": 0.022, "As 4p": 0.24}}, "structure": {"cell": {"a": 4.044, "c": 10.887}, "sites": [["Sr", "2a", 0, 0, 0], ["Co", "4b", 0, 0.5, 0.2473], ["Ge", "2a", 0, 0, 0.3531], ["As", "2a", 0, 0, 0.6417]], "relaxed_in": "r²SCAN", "starting_structure": "a calculated one from the Open Quantum Materials Database"}, "ground_state": {"method": "r²SCAN", "program": "our DFT code", "energy_above_hull_meV_per_atom": 80, "magnetic_order": "antiferromagnetic"}, "notes_on_the_results": {"notes": ["Within 1.5 eV of the Fermi level the density of states, per eV and atom and averaged over about 0.1 eV, is highest (1.58) at −1.35 eV. It stays above half of that from −2.03 to −0.68 eV, which reaches beyond those 1.5 eV. Within 1.5 eV of the Fermi level it is lowest (0.44) at the Fermi level.", "The remaining notes are on the crystal's structure and ground state.", "In its magnetic order, a distortion strains the crystal by up to 1.4%, which is averaged out in the structure that is given."]}, "run_times": {"this_property": ["Our DFT code, r²SCAN single point with density of states, 2 runs (10 atoms, 7×7×7 k-mesh, 2,028-point k-mesh for the density of states, spin-polarised): 2.3 min each on 16 vCPUs (AMD EPYC).", "Of these, the runs added for the analysis of the shells (methods run: r²SCAN) used 37 vCPU-minutes.", "Of these, the runs added for the analysis of the Fermi level (methods run: r²SCAN) used 37 vCPU-minutes.", "A calculation may also rest on runs that weren't added for it."]}}